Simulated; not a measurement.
{"material": "monolayer SnSe on Al(110)", "family": "contacts to monolayer semiconductors", "design": {"channel": "SnSe", "contact": "Al", "face": "(110)"}, "system": "monolayer SnSe on Al(110)", "channel": "SnSe", "contact": "Al", "contact_structure": "fcc", "contact_face": "(110)", "method": "One unstrained sheet on a slab of the contact, relaxed in r²SCAN+rVV10 by our DFT code, with 0.1 eV of Gaussian smearing, from a structure that the learned potential PET-MAD had chosen and relaxed. The free sheet's HSE06 band edges, with spin–orbit shifts from r²SCAN in VASP, are placed by the electrostatic potential at the sheet's innermost atoms. The values are the cells' weighted mean.", "check_against_measurements": {"summary": "Against published spectra of 18 monolayers on clean conductors (such as those of Bruix et al.), hole barriers were 0.20 eV off (root mean square, and 0.64 at worst), and the change from one channel to another 0.13 eV off, while three monolayer transistors' electron barriers (Xing et al. and Liu et al.) were 0.16 to 0.63 eV under the calculated ones. The change from one contact to another is much less sure: in those spectra it was 0.23 eV off, no better than predicting no change (0.20), and in devices, mostly of thicker flakes that were calculated as one sheet, it was 0.34 eV off against 0.42, a gain that rests on one laboratory's series, with only 5 of 14 large calculated changes measured at half their size or more. One more measured contact gave no result, as its relaxation didn't settle. A later comparison, with one spectrum each of MoSSe, WSSe, PtTe₂, phosphorene, arsenene and PbI₂ (such as that of Sakano et al.), was worse: their hole barriers were 0.38 eV off (0.73 for phosphorene), and a change of channel 0.41 eV, against 0.73 for predicting none. Beyond those, only the dichalcogenides of Mo and W, PtSe₂, InSe and GaSe were compared. The other properties, the metallic compounds and most of the other contacts weren't.", "properties": {"electron barrier": {"bar": "missed, with an error of 0.23 eV in a change of contact in spectra, against 0.20 for predicting no change, though it met the bar in devices and, over all the spectra, for a change of channel", "least_change_taken_as_resolved": "0.45 eV"}, "hole barrier": {"bar": "missed, with an error of 0.23 eV in a change of contact in spectra, against 0.20 for predicting no change, though it met the bar in devices and, over all the spectra, for a change of channel", "least_change_taken_as_resolved": "0.45 eV"}}, "failed": {"a barrier's change between two contacts, against spectra": "an error in a change of 0.23 eV, against a bar of 0.40 and 0.20 for predicting no change, though it beat that against devices"}}, "limits": "This is an ideal, clean and static contact to an undoped sheet, unlike a metal that is evaporated straight onto one. The free sheet's edges are moved rigidly, which leaves out the contact's screening of the gap and the mixing of their states. Barriers read from transistors can be far lower. Only pure Fe, Co and Ni have spin, and no charge density wave is looked for, though a contact's free top layer can relax into one. The sheet can shift one thin slab's work function by up to about 0.3 eV.", "caution": "Some of these results are doubtful; see the notes after them.", "definitions": "The electron barrier is the sheet's conduction edge less the Fermi level, and the hole barrier the Fermi level less its valence edge. The spacing is between the two facing planes of atoms. The work of separation parts the two without letting either relax.", "free_sheet": {"structure": "puckered", "lattice_A": [4.163, 4.5], "ionisation_energy_eV": 4.752, "electron_affinity_eV": 3.206}, "values": {"electron_barrier_eV": 0.572, "hole_barrier_eV": 0.973, "work_function_of_slab_underside_eV": 4.079, "vacuum_level_change_on_adding_sheet_eV": -0.165, "rigid_work_of_separation_J_per_m2": 1.106, "spacing_between_outer_planes_A": 2.473}, "cells": [{"contact_thickness": "6 planes", "contact_strains": [0.0227, -0.0229], "area_A2": 112.41, "weight": 0.5, "values": {"electron_barrier_eV": 0.52, "hole_barrier_eV": 1.025, "work_function_of_slab_underside_eV": 4.028, "vacuum_level_change_on_adding_sheet_eV": -0.163, "rigid_work_of_separation_J_per_m2": 1.114, "spacing_between_outer_planes_A": 2.462}, "largest_force_eV_per_A": 0.021, "structure_from_learned_potential": {"cell_A": [[8.326, 4.5, 0.0], [-8.326, 9.0, 0.0], [0.0, 0.0, 26.537]], "symbols": ["Sn", "Sn", "Se", "Se", "Sn", "Sn", "Se", "Se", "Sn", "Sn", "Se", "Se", "Sn", "Sn", "Se", "Se", "Sn", "Sn", "Se", "Se", "Sn", "Sn", "Se", "Se", "Al", "Al", "Al", "Al", "Al", "Al", "Al", "Al", "Al", "Al", "Al", "Al", "Al", "Al", "Al", "Al", "Al", "Al", "Al", "Al", "Al", "Al", "Al", "Al", "Al", "Al", "Al", "Al", "Al", "Al", "Al", "Al", "Al", "Al", "Al", "Al", "Al", "Al", "Al", "Al", "Al", "Al", "Al", "Al", "Al", "Al", "Al", "Al", "Al", "Al", "Al", "Al", "Al", "Al", "Al", "Al", "Al", "Al", "Al", "Al"], "positions_A": [[-4.191, 17.942, 15.56], [-2.259, 19.741, 19.537], [-4.193, 17.904, 18.905], [-2.076, 20.464, 16.875], [-4.076, 22.438, 16.693], [-1.907, 24.518, 19.508], [-4.087, 22.748, 19.361], [-1.954, 24.88, 16.69], [0.041, 13.498, 16.67], [2.096, 15.517, 19.536], [0.017, 13.582, 19.326], [1.937, 15.766, 16.691], [-0.022, 17.87, 16.525], [2.007, 19.851, 19.47], [-0.176, 17.899, 19.273], [1.855, 19.923, 16.766], [0.077, 22.132, 16.531], [2.278, 24.348, 19.384], [0.128, 22.635, 19.259], [2.222, 25.096, 16.656], [4.316, 17.825, 16.623], [6.158, 19.999, 19.415], [4.066, 17.93, 19.301], [6.165, 19.895, 16.665], [0.002, 0.004, 13.884], [1.733, 2.249, 14.041], [-1.642, 4.564, 13.99], [-5.124, 6.766, 14.088], [3.384, 4.53, 13.92], [0.002, 6.746, 13.852], [-3.4, 8.985, 13.908], [5.08, 6.737, 14.0], [1.64, 8.946, 13.95], [-1.716, 11.234, 14.051], [0.802, 11.212, 12.708], [-5.854, 9.001, 12.663], [-0.805, 2.296, 12.708], [-4.168, 4.514, 12.58], [4.165, 2.258, 12.676], [0.886, 4.47, 12.701], [-2.542, 6.758, 12.652], [5.858, 4.485, 12.672], [2.525, 6.742, 12.631], [-0.893, 9.023, 12.686], [1.665, 9.0, 11.145], [-4.996, 6.75, 11.145], [0.0, 0.0, 11.145], [4.996, 6.75, 11.145], [-3.33, 9.0, 11.145], [1.665, 2.25, 11.145], [-1.665, 4.5, 11.145], [-1.665, 11.251, 11.145], [3.33, 4.5, 11.145], [0.0, 6.75, 11.145], [2.498, 6.75, 9.802], [4.163, 9.0, 9.802], [0.833, 11.251, 9.802], [5.828, 4.5, 9.802], [-2.498, 6.75, 9.802], [-5.828, 9.0, 9.802], [-0.833, 2.25, 9.802], [-0.833, 9.0, 9.802], [4.163, 2.25, 9.802], [0.833, 4.5, 9.802], [3.33, 4.5, 8.302], [4.996, 6.75, 8.302], [1.665, 9.0, 8.302], [-1.665, 11.251, 8.302], [-1.665, 4.5, 8.302], [-4.996, 6.75, 8.302], [0.0, 0.0, 8.302], [0.0, 6.75, 8.302], [-3.33, 9.0, 8.302], [1.665, 2.25, 8.302], [4.163, 2.25, 7.0], [5.828, 4.5, 7.0], [2.498, 6.75, 7.0], [-0.833, 9.0, 7.0], [-0.833, 2.25, 7.0], [4.163, 9.0, 7.0], [0.833, 11.251, 7.0], [0.833, 4.5, 7.0], [-2.498, 6.75, 7.0], [-5.828, 9.0, 7.0]]}, "structure_after_dft": {"cell_A": [[8.326, 4.5, 0.0], [-8.326, 9.0, 0.0], [0.0, 0.0, 26.537]], "symbols": ["Sn", "Sn", "Se", "Se", "Sn", "Sn", "Se", "Se", "Sn", "Sn", "Se", "Se", "Sn", "Sn", "Se", "Se", "Sn", "Sn", "Se", "Se", "Sn", "Sn", "Se", "Se", "Al", "Al", "Al", "Al", "Al", "Al", "Al", "Al", "Al", "Al", "Al", "Al", "Al", "Al", "Al", "Al", "Al", "Al", "Al", "Al", "Al", "Al", "Al", "Al", "Al", "Al", "Al", "Al", "Al", "Al", "Al", "Al", "Al", "Al", "Al", "Al", "Al", "Al", "Al", "Al", "Al", "Al", "Al", "Al", "Al", "Al", "Al", "Al", "Al", "Al", "Al", "Al", "Al", "Al", "Al", "Al", "Al", "Al", "Al", "Al"], "positions_A": [[-4.181, 17.985, 15.601], [-2.287, 19.716, 19.497], [-4.198, 17.921, 18.675], [-2.035, 20.497, 16.883], [-4.041, 22.431, 16.682], [-1.873, 24.519, 19.499], [-4.083, 22.758, 19.352], [-1.933, 24.863, 16.677], [0.059, 13.5, 16.64], [2.099, 15.49, 19.522], [0.001, 13.573, 19.329], [1.917, 15.773, 16.676], [-0.056, 17.859, 16.555], [1.952, 19.795, 19.455], [-0.212, 17.894, 19.304], [1.822, 19.893, 16.757], [0.135, 22.148, 16.556], [2.312, 24.358, 19.342], [0.158, 22.647, 19.267], [2.219, 25.125, 16.653], [4.336, 17.773, 16.601], [6.136, 19.921, 19.416], [4.039, 17.919, 19.29], [6.165, 19.86, 16.676], [0.005, 0.006, 13.876], [1.717, 2.244, 14.034], [-1.675, 4.566, 14.042], [-5.054, 6.758, 14.065], [3.371, 4.524, 13.917], [0.004, 6.747, 13.867], [-3.381, 8.998, 13.9], [5.036, 6.754, 14.035], [1.682, 8.947, 13.993], [-1.69, 11.241, 14.038], [0.845, 11.201, 12.711], [-5.85, 9.003, 12.65], [-0.851, 2.31, 12.72], [-4.16, 4.506, 12.566], [4.169, 2.26, 12.656], [0.855, 4.474, 12.666], [-2.52, 6.749, 12.634], [5.854, 4.497, 12.663], [2.519, 6.748, 12.626], [-0.857, 9.019, 12.657], [1.665, 9.0, 11.146], [-4.996, 6.75, 11.146], [0.0, 0.0, 11.146], [4.996, 6.75, 11.146], [-3.33, 9.0, 11.146], [1.665, 2.25, 11.146], [-1.665, 4.5, 11.146], [-1.665, 11.251, 11.146], [3.33, 4.5, 11.146], [0.0, 6.75, 11.146], [2.498, 6.75, 9.805], [4.163, 9.0, 9.805], [0.833, 11.251, 9.805], [5.828, 4.5, 9.805], [-2.498, 6.75, 9.805], [-5.828, 9.0, 9.805], [-0.833, 2.25, 9.805], [-0.833, 9.0, 9.805], [4.163, 2.25, 9.805], [0.833, 4.5, 9.805], [3.33, 4.5, 8.314], [4.996, 6.75, 8.314], [1.665, 9.0, 8.314], [-1.665, 11.251, 8.314], [-1.665, 4.5, 8.314], [-4.996, 6.75, 8.314], [0.0, 0.0, 8.314], [0.0, 6.75, 8.314], [-3.33, 9.0, 8.314], [1.665, 2.25, 8.314], [4.163, 2.25, 7.019], [5.828, 4.5, 7.019], [2.498, 6.75, 7.019], [-0.833, 9.0, 7.019], [-0.833, 2.25, 7.019], [4.163, 9.0, 7.019], [0.833, 11.251, 7.019], [0.833, 4.5, 7.019], [-2.498, 6.75, 7.019], [-5.828, 9.0, 7.019]]}}, {"contact_thickness": "7 planes", "contact_strains": [0.0227, -0.0229], "area_A2": 112.41, "weight": 0.5, "values": {"electron_barrier_eV": 0.624, "hole_barrier_eV": 0.921, "work_function_of_slab_underside_eV": 4.13, "vacuum_level_change_on_adding_sheet_eV": -0.167, "rigid_work_of_separation_J_per_m2": 1.098, "spacing_between_outer_planes_A": 2.484}, "largest_force_eV_per_A": 0.037, "structure_from_learned_potential": {"cell_A": [[8.326, 4.5, 0.0], [-8.326, 9.0, 0.0], [0.0, 0.0, 27.986]], "symbols": ["Sn", "Sn", "Se", "Se", "Sn", "Sn", "Se", "Se", "Sn", "Sn", "Se", "Se", "Sn", "Sn", "Se", "Se", "Sn", "Sn", "Se", "Se", "Sn", "Sn", "Se", "Se", "Al", "Al", "Al", "Al", "Al", "Al", "Al", "Al", "Al", "Al", "Al", "Al", "Al", "Al", "Al", "Al", "Al", "Al", "Al", "Al", "Al", "Al", "Al", "Al", "Al", "Al", "Al", "Al", "Al", "Al", "Al", "Al", "Al", "Al", "Al", "Al", "Al", "Al", "Al", "Al", "Al", "Al", "Al", "Al", "Al", "Al", "Al", "Al", "Al", "Al", "Al", "Al", "Al", "Al", "Al", "Al", "Al", "Al", "Al", "Al", "Al", "Al", "Al", "Al", "Al", "Al", "Al", "Al", "Al", "Al"], "positions_A": [[-1.614, 11.24, 18.112], [0.436, 13.262, 20.986], [-1.651, 11.329, 20.77], [0.277, 13.502, 18.136], [-1.682, 15.603, 17.97], [0.335, 17.583, 20.915], [-1.848, 15.637, 20.717], [0.192, 17.656, 18.212], [2.472, 6.697, 16.997], [4.395, 8.48, 20.981], [2.464, 6.652, 20.327], [4.588, 9.209, 18.323], [2.593, 11.183, 18.138], [4.761, 13.262, 20.951], [2.577, 11.493, 20.809], [4.721, 13.614, 18.132], [2.658, 15.556, 18.065], [4.49, 17.736, 20.854], [2.399, 15.668, 20.746], [4.498, 17.629, 18.104], [6.744, 10.871, 17.975], [8.94, 13.097, 20.826], [6.797, 11.38, 20.701], [8.882, 13.847, 18.1], [0.064, 0.003, 15.48], [1.713, 2.28, 15.368], [-1.664, 4.491, 15.311], [-5.056, 6.73, 15.353], [3.41, 4.486, 15.453], [-0.02, 6.69, 15.4], [-3.377, 8.976, 15.484], [5.016, 6.816, 15.444], [1.55, 9.012, 15.518], [-1.667, 11.251, 15.332], [0.809, 11.252, 14.091], [-5.827, 9.006, 14.102], [-0.787, 2.225, 14.119], [-4.192, 4.507, 14.067], [4.188, 2.236, 14.1], [0.855, 4.491, 14.053], [-2.543, 6.765, 14.105], [5.851, 4.544, 14.138], [2.498, 6.761, 14.007], [-0.857, 8.962, 14.134], [1.665, 9.0, 12.61], [-4.996, 6.75, 12.61], [0.0, 0.0, 12.61], [4.996, 6.75, 12.61], [-3.33, 9.0, 12.61], [1.665, 2.25, 12.61], [-1.665, 4.5, 12.61], [-1.665, 11.251, 12.61], [3.33, 4.5, 12.61], [0.0, 6.75, 12.61], [2.498, 6.75, 11.194], [4.163, 9.0, 11.194], [0.833, 11.251, 11.194], [5.828, 4.5, 11.194], [-2.498, 6.75, 11.194], [-5.828, 9.0, 11.194], [-0.833, 2.25, 11.194], [-0.833, 9.0, 11.194], [4.163, 2.25, 11.194], [0.833, 4.5, 11.194], [3.33, 4.5, 9.792], [4.996, 6.75, 9.792], [1.665, 9.0, 9.792], [-1.665, 11.251, 9.792], [-1.665, 4.5, 9.792], [-4.996, 6.75, 9.792], [0.0, 0.0, 9.792], [0.0, 6.75, 9.792], [-3.33, 9.0, 9.792], [1.665, 2.25, 9.792], [4.163, 2.25, 8.319], [5.828, 4.5, 8.319], [2.498, 6.75, 8.319], [-0.833, 9.0, 8.319], [-0.833, 2.25, 8.319], [4.163, 9.0, 8.319], [0.833, 11.251, 8.319], [0.833, 4.5, 8.319], [-2.498, 6.75, 8.319], [-5.828, 9.0, 8.319], [-3.33, 9.0, 7.0], [-1.665, 11.251, 7.0], [3.33, 4.5, 7.0], [0.0, 6.75, 7.0], [8.326, 4.5, 7.0], [4.996, 6.75, 7.0], [1.665, 9.0, 7.0], [1.665, 2.25, 7.0], [-1.665, 4.5, 7.0], [-4.996, 6.75, 7.0]]}, "structure_after_dft": {"cell_A": [[8.326, 4.5, 0.0], [-8.326, 9.0, 0.0], [0.0, 0.0, 27.986]], "symbols": ["Sn", "Sn", "Se", "Se", "Sn", "Sn", "Se", "Se", "Sn", "Sn", "Se", "Se", "Sn", "Sn", "Se", "Se", "Sn", "Sn", "Se", "Se", "Sn", "Sn", "Se", "Se", "Al", "Al", "Al", "Al", "Al", "Al", "Al", "Al", "Al", "Al", "Al", "Al", "Al", "Al", "Al", "Al", "Al", "Al", "Al", "Al", "Al", "Al", "Al", "Al", "Al", "Al", "Al", "Al", "Al", "Al", "Al", "Al", "Al", "Al", "Al", "Al", "Al", "Al", "Al", "Al", "Al", "Al", "Al", "Al", "Al", "Al", "Al", "Al", "Al", "Al", "Al", "Al", "Al", "Al", "Al", "Al", "Al", "Al", "Al", "Al", "Al", "Al", "Al", "Al", "Al", "Al", "Al", "Al", "Al", "Al"], "positions_A": [[-1.614, 11.234, 18.099], [0.44, 13.224, 20.963], [-1.66, 11.321, 20.78], [0.27, 13.504, 18.129], [-1.739, 15.568, 18.014], [0.282, 17.551, 20.894], [-1.876, 15.618, 20.753], [0.134, 17.633, 18.195], [2.443, 6.713, 17.038], [4.392, 8.462, 20.971], [2.451, 6.666, 20.309], [4.623, 9.214, 18.333], [2.621, 11.143, 18.149], [4.774, 13.262, 20.953], [2.6, 11.486, 20.825], [4.695, 13.618, 18.13], [2.651, 15.538, 18.06], [4.47, 17.678, 20.885], [2.36, 15.676, 20.743], [4.494, 17.617, 18.151], [6.792, 10.889, 18.038], [8.956, 13.114, 20.843], [6.809, 11.39, 20.741], [8.87, 13.852, 18.135], [0.052, 0.001, 15.471], [1.7, 2.279, 15.363], [-1.67, 4.497, 15.326], [-5.048, 6.741, 15.352], [3.38, 4.507, 15.454], [-0.021, 6.702, 15.42], [-3.35, 8.971, 15.486], [5.0, 6.818, 15.461], [1.592, 9.006, 15.495], [-1.663, 11.252, 15.328], [0.809, 11.246, 14.085], [-5.824, 9.006, 14.091], [-0.803, 2.237, 14.096], [-4.184, 4.502, 14.058], [4.19, 2.246, 14.101], [0.852, 4.504, 14.058], [-2.534, 6.761, 14.089], [5.831, 4.551, 14.138], [2.496, 6.763, 14.008], [-0.844, 8.957, 14.127], [1.665, 9.0, 12.598], [-4.996, 6.75, 12.598], [0.0, 0.0, 12.598], [4.996, 6.75, 12.598], [-3.33, 9.0, 12.598], [1.665, 2.25, 12.598], [-1.665, 4.5, 12.598], [-1.665, 11.251, 12.598], [3.33, 4.5, 12.598], [0.0, 6.75, 12.598], [2.498, 6.75, 11.19], [4.163, 9.0, 11.19], [0.833, 11.251, 11.19], [5.828, 4.5, 11.19], [-2.498, 6.75, 11.19], [-5.828, 9.0, 11.19], [-0.833, 2.25, 11.19], [-0.833, 9.0, 11.19], [4.163, 2.25, 11.19], [0.833, 4.5, 11.19], [3.33, 4.5, 9.783], [4.996, 6.75, 9.783], [1.665, 9.0, 9.783], [-1.665, 11.251, 9.783], [-1.665, 4.5, 9.783], [-4.996, 6.75, 9.783], [0.0, 0.0, 9.783], [0.0, 6.75, 9.783], [-3.33, 9.0, 9.783], [1.665, 2.25, 9.783], [4.163, 2.25, 8.321], [5.828, 4.5, 8.321], [2.498, 6.75, 8.321], [-0.833, 9.0, 8.321], [-0.833, 2.25, 8.321], [4.163, 9.0, 8.321], [0.833, 11.251, 8.321], [0.833, 4.5, 8.321], [-2.498, 6.75, 8.321], [-5.828, 9.0, 8.321], [-3.33, 9.0, 6.999], [-1.665, 11.251, 6.999], [3.33, 4.5, 6.999], [0.0, 6.75, 6.999], [8.326, 4.5, 6.999], [4.996, 6.75, 6.999], [1.665, 9.0, 6.999], [1.665, 2.25, 6.999], [-1.665, 4.5, 6.999], [-4.996, 6.75, 6.999]]}}], "notes_on_the_results": {"notes": ["in the first cell, the atoms of the sheet's lowest plane lie from 1.62 to 2.71 Å over the contact's top plane, and the barriers are means over places that differ by up to 0.27 eV", "in the second cell, the atoms of the sheet's lowest plane lie from 1.62 to 2.73 Å over the contact's top plane, and the barriers are means over places that differ by up to 0.34 eV", "a bond in the sheet has changed by over 10%, so the barriers only say where the free sheet's edges would lie"]}, "run_times": ["starting structure from the learned potential PET-MAD, 2 runs (84 to 94 atoms): 86 to 123 s each on 16 vCPUs (AMD EPYC).", "r²SCAN+rVV10 relaxation in our DFT code, 2 runs (84 to 94 atoms): 197 to 326 s each on 16 vCPUs (AMD EPYC, Intel Xeon).", "r²SCAN+rVV10 single point in our DFT code, 2 runs (84 to 94 atoms): 56 to 63 s each on 60 vCPUs (AMD EPYC).", "r²SCAN+rVV10 single points on the whole and its two parts in our DFT code, 2 runs (84 to 94 atoms): 116 to 342 s each on 16 vCPUs (AMD EPYC, Intel Xeon)."]}